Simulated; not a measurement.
{"formula": "C6H10Ag2I2N2S2", "space_group": "P-1", "property": "spin–orbit splittings at the band edges", "method": {"name": "r²SCAN with spin–orbit coupling", "program": "dft", "known_error": "In our tests on 11 semiconductors with no atom heavier than tellurium, r²SCAN's split-off energies were typically 5% under the measured ones (in Carrier and Wei, arXiv:cond-mat/0403409), while its gaps are usually too narrow, and its spin splittings have had only one test against measurement (Sakano et al., arXiv:1205.3005)."}, "notes": ["The bands, and so the gap, were made self-consistent with spin–orbit coupling, with no atom moved.", "The crystal has an inversion, which with time reversal keeps every level twofold, so no band's spins are split.", "Coordinates of k are in the reciprocal axes of the conventional cell.", "The remaining notes are on the crystal's structure and ground state.", "r²SCAN+rVV10 puts Cu's and Ag's filled d levels too high, so such a compound's gap is typically 0.6 to 1.1 eV too narrow, and can close."], "values": {"r²SCAN_gap_without_the_coupling_eV": 1.27, "r²SCAN_gap_with_the_coupling_eV": 1.21, "valence_top_at": "zone-boundary point k = (0, 0, 0.5)", "conduction_bottom_at": "zone-boundary point k = (0, 0.5, 0)", "valence_spin_splitting_meV": 0, "valence_spin_splitting_coefficient_α_eV_Å": 0, "conduction_spin_splitting_meV": 0, "conduction_spin_splitting_coefficient_α_eV_Å": 0}, "structure": {"cell": {"a": 8.15, "b": 9.271, "c": 9.596, "alpha": 103.75, "beta": 106.83, "gamma": 103.7}, "sites": [["Ag", "2i", 0.1145, 0.4391, 0.0888], ["Ag", "2i", 0.3246, 0.4512, 0.8684], ["C", "2i", 0.0156, 0.2276, 0.503], ["C", "2i", 0.0226, 0.0637, 0.2669], ["C", "2i", 0.0804, 0.6682, 0.4326], ["C", "2i", 0.2649, 0.9001, 0.7252], ["C", "2i", 0.3547, 0.8727, 0.6096], ["C", "2i", 0.3619, 0.6099, 0.4685], ["N", "2i", 0.0704, 0.863, 0.6442], ["N", "2i", 0.2591, 0.7131, 0.5006], ["H", "2i", 0.0301, 0.9537, 0.2868], ["H", "2i", 0.0544, 0.9619, 0.8549], ["H", "2i", 0.1597, 0.1431, 0.2995], ["H", "2i", 0.2863, 0.83, 0.802], ["H", "2i", 0.3195, 0.0241, 0.7964], ["H", "2i", 0.299, 0.4958, 0.4766], ["H", "2i", 0.3487, 0.9569, 0.5468], ["H", "2i", 0.3651, 0.5928, 0.3524], ["H", "2i", 0.4958, 0.8848, 0.6668], ["H", "2i", 0.4996, 0.6635, 0.5528], ["S", "2i", 0.0389, 0.5064, 0.7074], ["S", "2i", 0.2271, 0.2364, 0.6026], ["I", "2i", 0.2446, 0.7711, 0.117], ["I", "2i", 0.3701, 0.2878, 0.0904]], "relaxed_in": "r²SCAN+rVV10", "starting_structure": "a measured one from the Crystallography Open Database"}, "ground_state": {"method": "r²SCAN+rVV10", "program": "dft", "energy_above_hull_meV_per_atom": 181, "magnetic_order": "none"}, "notes_on_the_results": {"notes": ["Without the coupling, neither edge is a threefold level that lies clear of the other bands, so no split-off energy is given.", "The remaining notes are on the crystal's structure and ground state.", "Its volume ends 5% smaller than in the measured structure from which it began. The calculation leaves out thermal and zero-point expansion."]}, "run_times": {"this_property": ["r²SCAN single point, 2 runs (48 atoms): 9 s (18 k-points) and 24 s (80 k-points) on 16 vCPUs (AMD EPYC).", "r²SCAN single point with band energies, 2 runs (48 atoms, 18 k-points): 7 s (bands at 14 k-points) and 25 s (bands at 76 k-points) on 16 vCPUs (AMD EPYC).", "r²SCAN+SOC single point with band energies (48 atoms, 18 k-points, with a search for the band edges over many further k-points): 42 s on 16 vCPUs (AMD EPYC).", "Together these used 29 vCPU-minutes."]}}